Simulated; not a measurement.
{"formula": "Zr2GeAs", "space_group": "R-3m", "property": "optical response and colour of a metal", "method": {"name": "r²SCAN", "program": "dft", "known_error": "In our tests on 21 metals, its reflectance near 633 nm missed the measured one by 4 percentage points in the median, but by 19 to 28 in copper, TiN and AuAl₂, and in an earlier test by 38 in VN."}, "notes": ["The spectrum is that of independent particles, without local fields or spin–orbit coupling. The free electrons' damping isn't calculated, but taken as 0.1 eV. The transitions between bands are smeared by 0.1 eV, and their lifetimes, which would smooth peaks and dips, are left out.", "A reflectance is a flat surface's at normal incidence, and the colour is that of its mirror reflection in daylight. They and ε are means over polarisations. The film is free-standing and has that mean ε, and the sunlight is AM1.5G. The sphere is far smaller than the wavelength, and a value for a range is a mean over photon energy.", "The lowest plasmon is taken as the first energy at which ε₁ rises through zero with an ε₂ under 2, or under 5 if that zero is sharp. The strongest peak of energy loss can lie far higher. Over 8 eV ε₁ often grazes zero, so the plasmon can be many eV wide, and another zero could have counted. Its energy hasn't been tested against measurement."], "structure": {"cell": {"a": 3.864, "c": 18.96}, "sites": [["Zr", "6c", 0, 0, 0.2511], ["Ge", "3a", 0, 0, 0], ["As", "3b", 0, 0, 0.5]], "relaxed_in": "r²SCAN", "starting_structure": "a calculated one from the Alexandria database"}, "values": {"unscreened_plasma_energy_of_free_electrons_eV": 4.88, "polarisation_of_plasmon_and_onset": "none, as they are those of the mean ε", "lowest_plasmon_eV": 18.04, "interband_onset_eV": null, "reflectance_percent": {"450 nm": 46, "550 nm": 53, "633 nm": 46, "650 nm": 45}, "permittivity_at_633_nm": {"ε1": 13, "ε2": 17}, "interband_ε2": {"0.5 eV": 9.4, "0.75 eV": 8.0, "1 eV": 8.0, "1.25 eV": 10, "1.5 eV": 11, "2 eV": 17, "3 eV": 14, "5 eV": 10}, "colour_CIELAB": {"L*": 77, "a*": -8, "b*": 5, "C*": 9}, "sunlight_absorbed_by_an_opaque_piece_percent": 50, "daylight_through_a_10_nm_film_percent": 20, "width_of_hyperbolic_range_eV": 0.0, "absorption_of_a_small_sphere_in_water_um2_per_um3": {"400 to 700 nm": 13, "700 to 1350 nm": 7.8}, "mean_interband_ε2_from_800_to_2500_nm": 9.1}, "ground_state": {"method": "r²SCAN", "program": "dft", "energy_above_hull_meV_per_atom": 22, "magnetic_order": "none"}, "notes_on_the_results": {"notes": ["The free electrons' plasma energy is 4.88 eV (4.9 across c and 4.8 along c). The mean ε₁ first rises through zero at 1.09 eV, but with an ε₂ of 11 that is too damped to count as a plasmon. The lowest zero that is sharp, or has little loss, is the plasmon at 18.04 eV.", "Up to 8 eV, the mean ε₂ of the transitions between bands has a local peak of 25 at 2.3 eV. It is already over 1 at 0.3 eV, the lowest energy that is looked at, so no onset is given. A clear window, in which it stays under 1 just above the plasmon, is looked for only where the plasmon lies under 5 eV.", "Between 0.5 and 5 eV, a small sphere of it in water absorbs with its most prominent peak at 1.03 eV, where its cross-section for each volume is 11 μm² per μm³ and ε is −2.9 + 10i for the polarisation that absorbs most. By 5 eV that cross-section has risen further, to 48. The sphere's plasmon needs ε₁ near −3.5 and a small ε₂."]}, "run_times": {"this_property": ["r²SCAN single point with independent-particle optics (4 atoms, 864 k-points, 63 bands, k·p interpolation between the k-points): 33 s on 4 vCPUs (AMD EPYC)."]}}